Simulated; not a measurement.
{"formula": "Hf2CrCo3", "space_group": "R-3m", "property": "magnetocrystalline anisotropy and orbital moments", "method": {"name": "r²SCAN with spin–orbit coupling, in the projected form, by second variation, summed by tetrahedra, without the spins' canting", "program": "dft", "known_error": "On 20 ferromagnetic metals in our tests, given their measured structures and orders, it had the measured easy direction for 16 and the anisotropy constant within a factor of two for 10, but another order can reverse its sign. r²SCAN has no unique form for spins that can tilt. On 60 random magnets with small cells, in the DFT code but with smearing, older PAW data and coarser k-meshes, the spin–orbit part in its multicollinear form, which we trust less, differed from the projected form's by a median of 21%, and had the other sign for 6."}, "notes": ["The anisotropy field is 2K/M, the magnetic hardness is √(K/μ₀M²), and the bound on the energy product is for a coercivity as large as that field.", "With so heavy an element, second variation can be a third off a self-consistent result.", "The anisotropy is for 0 K, and includes the dipolar energy. We haven't tested the orbital moments against measurements.", "The remaining notes are on the crystal's structure and ground state.", "r²SCAN puts the magnetic metals Cr, Fe and Co too low in energy beside many of their compounds, so one that has been made can seem unstable, most of all where that element is among its competing phases.", "r²SCAN can give a metal moments that are too large, or that the real one lacks, and can choose the wrong order."], "structure": {"cell": {"a": 4.935, "c": 12.093}, "sites": [["Hf", "6c", 0, 0, 0.375], ["Cr", "3a", 0, 0, 0], ["Co", "9d", 0.5, 0, 0.5]], "relaxed_in": "r²SCAN", "starting_structure": "a calculated one, made by putting other elements into a structure from the Materials Project or the Crystallography Open Database and relaxing it with the learned potential PET-OMat"}, "values": {"anisotropy_constant_MJ_per_m3": 3.07, "anisotropy_energy_meV_per_magnetic_atom": 0.41, "easy_axis": "c", "direction_is_clear_of_the_k_point_error": true, "anisotropy_field_T": 11, "magnetic_hardness_parameter": 2.69, "bound_on_the_energy_product_kJ_per_m3": 106, "spin_magnetisation_T": 0.73, "orbital_moments_μB": {"spins along c": {"Hf": -0.038, "Cr": -0.063, "Co": 0.097}, "spins along a": {"Hf": -0.026, "Cr": -0.02, "Co": 0.095}}}, "ground_state": {"method": "r²SCAN", "program": "dft", "energy_above_hull_meV_per_atom": 121, "magnetic_order": "ferromagnetic"}, "notes_on_the_results": {"notes": ["Spin–orbit coupling is added to the collinear state by second variation. In r²SCAN the spin moments within atomic spheres are Hf −0.29, Cr 2.23, Co 1.41 μB. The magnetic atoms are taken to be those of Cr and Co.", "The easy axis is c. Spins at right angles to it, along a, cost 0.41 meV per magnetic atom more, so K = 3.07 MJ/m³, to within about 0.06 from the k-points and how they are summed.", "In meV per magnetic atom, the energy along a less that along c is made of +0.397 from spin–orbit coupling in second variation with smearing, −0.002 from removing the smearing and +0.012 from the dipolar fields between the atoms (without a sample's shape). Half the change in each element's spin–orbit energy is Hf +0.260, Cr −0.063, Co +0.195. That splits what two elements cause together equally between them, and would add up to the first part if second order were exact.", "Orbital moments are means over a site's atoms, projected on orthogonalised (Löwdin) atomic orbitals, in second variation, and positive where parallel to the atom's spin.", "The dipolar part is summed over the spin density of the run without spin–orbit coupling. It leaves out each atom's field on itself, taking an atom to be all the points that lie nearest to it. With touching spheres as the atoms, it would be +0.011 meV per magnetic atom, in place of +0.012.", "In its projected form, r²SCAN sees the spin density only along the direction that is being tested, so a tilt of the spins away from that direction has no exchange field. Symmetry lets the spins cant when they lie along some of these directions. The projected form leaves out the energy of that canting, which can exceed the whole anisotropy, and reverse its sign.", "The finest k-mesh has 3,456 points. The directions' energies are summed on it by tetrahedra, which have no smearing but converge more slowly with the k-mesh. The density, the spin and orbital moments and the elements' shares have a Gaussian smearing of 0.1 eV. The PAW data and the cutoff, of 561 eV, are the defaults of the DFT code."]}, "run_times": {"this_property": ["r²SCAN single point (6 atoms, 432 k-points, spin-polarised): 36 s on 4 vCPUs (Intel Xeon).", "NumPy and SciPy, dipolar sum over the spin density: 5 s on 4 vCPUs (Intel Xeon).", "r²SCAN single point with force-theorem magnetic anisotropy, continued from the converged state (6 atoms, 432 k-points, 3,456-point k-mesh for the non-self-consistent bands, spin-polarised): 4.3 min on 4 vCPUs (Intel Xeon).", "Together these used 20 vCPU-minutes."]}}